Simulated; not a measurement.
{"formula": "ZrTiBr4", "space_group": "Cm", "property": "refractive index and optical absorption", "method": {"name": "r²SCAN+U+rVV10 by independent particles, moved to HSE06's gap, without excitons, local fields, phonons or spin–orbit coupling", "program": "dft", "known_error": "We have no test on magnets, and in our tests on 54 other crystals with direct gaps over 1.2 eV, it missed the refractive index measured below the gap by 3% on average."}, "notes": ["In a magnet one shift for all transitions is crude, and those within an ion's own shell, which colour many such crystals, are missing. Local fields would lower the index and the absorption most for light polarised perpendicular to its layers. In our tests on four layered semiconductors, that index less the one within the layers was 0.2 to 0.6 too high, so a large birefringence may be half the real one, and a small one many times too small or of the wrong sign.", "HSE06 can hold up moments and open a false gap in a compound that is really a metal, as many with one d electron or a mixed valence are.", "The onsets share the error of HSE06's gap. In our tests on 44 magnetic insulators of 3d metals, HSE06 missed the measured gap, mostly an edge of absorption, by 0.7 eV on average, and was usually too wide.", "The remaining notes are on the crystal's structure and ground state.", "In our tests on five chlorides and bromides, the gap in r²SCAN with a U was up to 1.5 eV too narrow.", "r²SCAN+U+rVV10 can choose the wrong magnetic order, or give one to a crystal that really has none."], "values": {"refractive_index_at_long_wavelengths": 2.9, "electronic_permittivity": 8.4, "refractive_index_at_589_nm": 2.63, "refractive_index_at_589_nm_by_polarisation": {"along b": 2.73, "perpendicular to the bc plane": 2.23, "along c": 3.29}, "birefringence_at_long_wavelengths": 1.418, "birefringence_at_589_nm": 1.061, "abbe_number": null, "onset_of_direct_absorption_at_1_per_μm_eV": 1.1, "onset_above_band_gap_eV": 0.02, "onset_of_direct_absorption_at_10_per_μm_eV": 1.12, "direct_absorption_at_589_nm_per_μm": 27, "efficiency_of_an_ideal_solar_cell_0.5_μm_thick_by_direct_absorption_percent": 32.0}, "structure": {"cell": {"a": 13.954, "b": 3.534, "c": 6.344, "beta": 101.8}, "sites": [["Zr", "2a", 0, 0, 0], ["Ti", "2a", 0.4925, 0, 0.603], ["Br", "2a", 0.1045, 0, 0.4298], ["Br", "2a", 0.3841, 0, 0.1723], ["Br", "2a", 0.6432, 0, 0.9446], ["Br", "2a", 0.8543, 0, 0.6495]], "relaxed_in": "r²SCAN+U+rVV10 (U = 1.4 eV on Ti)", "starting_structure": "a calculated one from the Alexandria database"}, "ground_state": {"method": "r²SCAN+U+rVV10", "program": "dft", "energy_above_hull_meV_per_atom": 88, "magnetic_order": "antiferromagnetic"}, "notes_on_the_results": {"notes": ["Every transition is moved up by 0.29 eV, which makes the least direct gap 1.10 eV, as in HSE06. The band gap in HSE06 is 1.08 eV, and without phonons nothing is absorbed between the two.", "The transition across r²SCAN+U+rVV10's least direct gap is weak: its Kane energy 2|p|²/m is 0.35 eV, as a mean over polarisations. No transition at that point up to 3.0 eV higher has a mean Kane energy of 1 eV. But absorption is strong just above that gap, so the transition across the least direct gap doesn't describe the edge.", "Some polarisation reaches 1 per μm at 1.10 eV, and at 1.71 eV all of them do, a spread of 0.62 eV. The first polarisation lies along b and the last at 31° from a, 87° apart.", "Up to 8 eV, the mean ε₂, smoothed by 0.1 eV, has peaks of 8.7 at 1.4 eV, 5.9 at 2.1 eV, 5.6 at 2.9 eV and 6.7 at 7.1 eV.", "Light of 589 nm lies above the direct gap, so the index there is the real part of a complex one, which we haven't tested and which can change fast with the wavelength. The mean index doesn't rise from 656 nm to 486, where it is 2.92 and 2.20, so it has no Abbe number.", "Sunlight (AM1.5G) offers 44.7 mA/cm² above the band gap of 1.08 eV, of which a film 500 nm thick on a mirror, with no reflection at its front, absorbs 44.3. With only the radiative loss of a perfect absorber with that gap, a film's efficiency would be 32.0%."]}, "run_times": {"this_property": ["HSE06 single point with band energies, 2 runs (12 atoms, 3×3×3 k-mesh, bands at 11 k-points, spin-polarised): 74 to 75 s each on 16 vCPUs (Intel Xeon).", "PBEsol+U single point, 2 runs (12 atoms, 8 k-points, spin-polarised): 7 to 13 s each on 4 vCPUs (Intel Xeon).", "PBEsol+U search for the lowest filling of the orbitals (12 atoms, 8 k-points, spin-polarised, light settings): 25 s on 4 vCPUs (Intel Xeon).", "r²SCAN+U+rVV10 single point with independent-particle optics (12 atoms, 150 k-points, 128 bands, k·p interpolation between the k-points, spin-polarised): 4.2 min on 16 vCPUs (Intel Xeon).", "r²SCAN+U+rVV10 single point with independent-particle optics (12 atoms, 150 k-points, 1 k-point for the optics, 39 empty bands, spin-polarised): 4.4 min on 16 vCPUs (Intel Xeon).", "Together these used 3.0 vCPU-hours."]}}